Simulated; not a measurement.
{"formula": "MnPt14Cu", "space_group": "P4/mmm", "property": "orbital make-up of the electronic states", "method": {"name": "r²SCAN, with Löwdin's projections of the states", "program": "our DFT code", "known_error": "In our tests on 61 crystals, our DFT code and VASP agreed within 0.05 eV on a centre and 1 point on a share nine times in ten, but another choice of orbitals often changes a share by 10 to 60% of itself, and typically moves a centre by 0.1 eV, or by 0.3 for an early metal's d and 0.7 for a metal's p."}, "notes": ["Our DFT code projects the states on free atoms' orbitals, made orthogonal by Löwdin's method, and our own script averages over energy, so counts and shares are approximate.", "A shell's centre is the mean energy of the middle 80% of its filled states, over all its element's atoms, and its marks are the means around their 10% and 90% points. Its count includes its share of the bonds, so a formally empty shell has one too.", "Energies are from the Fermi level, and states are counted down to −12 eV. A shell may have gaps between its marks, so its centre is a mean and needn't be a level. Weight in a distant band can pull a mark far out, and the centre too.", "Densities of states are of both spins, and are converged to about 5%, except beside narrow peaks and in dips. Those at the Fermi level are averaged over about 0.1 eV, so beside a steep edge they take in its tail.", "The rest of the states lies in shells that aren't named, such as most elements' outer s, or in no orbital, as between the atoms. Most metals' empty p shells aren't projected on, so their neighbours' counts and shares take in part of that weight.", "These states are calculated without spin–orbit coupling, which would split Pt 5d.", "The remaining notes are on the crystal's structure and ground state.", "r²SCAN can give a metal moments that are too large, or that the real one lacks, and can choose the wrong order."], "structure": {"cell": {"a": 5.525, "c": 7.858}, "sites": [["Mn", "1a", 0, 0, 0], ["Pt", "1b", 0, 0, 0.5], ["Pt", "1d", 0.5, 0.5, 0.5], ["Pt", "2e", 0, 0.5, 0.5], ["Pt", "2f", 0, 0.5, 0], ["Pt", "8r", 0.2505, 0.2505, 0.2432], ["Cu", "1c", 0.5, 0.5, 0]], "relaxed_in": "r²SCAN", "starting_structure": "a calculated one from the Alexandria database"}, "values": {"filled_shells": {"Mn 3d": {"electrons_per_atom": 5.5, "centre_eV": -2.88, "lower_mark_eV": -5.3, "upper_mark_eV": -0.9}, "Pt 5d": {"electrons_per_atom": 9.0, "centre_eV": -3.41, "lower_mark_eV": -6.1, "upper_mark_eV": -0.7}, "Cu 3d": {"electrons_per_atom": 9.7, "centre_eV": -2.25, "lower_mark_eV": -4.0, "upper_mark_eV": -0.9}}, "states_at_the_fermi_level_per_eV_per_atom": 1.19, "mean_states_per_eV_per_atom_in_ranges_from_the_fermi_level": {"−1.5 to 0 eV": 1.29, "−0.3 to 0 eV": 1.28, "0 to 0.3 eV": 1.0, "0 to 1.5 eV": 0.5}, "shares_at_the_fermi_level_percent": {"Pt 5d": 90, "Cu 3d": 2, "Mn 3d": 1, "the rest": 7}, "states_at_the_fermi_level_per_eV_per_atom_of_its_element": {"Mn 3d": 0.28, "Pt 5d": 1.23, "Cu 3d": 0.33}}, "ground_state": {"method": "r²SCAN", "program": "our DFT code", "energy_above_hull_meV_per_atom": 17, "magnetic_order": "antiferromagnetic"}, "notes_on_the_results": {"notes": ["Within 1.5 eV of the Fermi level the density of states, per eV and atom and averaged over about 0.1 eV, is highest (1.41) at −0.70 eV. Within 1.5 eV of the Fermi level it is lowest (0.20) at +1.45 eV."]}, "run_times": {"this_property": ["Our DFT code, r²SCAN single point with density of states (32 atoms, 5×5×5 k-mesh, 9×9×9 k-mesh for the density of states, spin-polarised): 4.6 min on 16 vCPUs (Intel Xeon)."]}}